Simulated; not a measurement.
{"material": "TiP on AlGaN₂(10-10)", "family": "contacts to nitride semiconductors", "design": {"semiconductor": "AlGaN2", "face": "(10-10)", "contact": "TiP"}, "name": "TiP on AlGaN₂(10-10)", "semiconductor": "AlGaN2", "semiconductor_face": "(10-10)", "contact": "TiP", "contact_structure": "relaxed from COD 9008969", "contact_space_group": "P6_3/mmc", "spin": "none, so any magnetic order is left out", "terminating_element": null, "segregated_element": null, "method": "Periodic cells of alternating semiconductor and contact, each with two interfaces and its own orientation of the contact, which takes the strain. The learned potential PET-MAD chose each cell's endings and arrangement. Our DFT code then relaxed all but the semiconductor's middle in r²SCAN (PAW, 480 eV). A barrier joins r²SCAN's Fermi level to the bulk's HSE06 band edges through the electrostatic potential in that middle, with spin–orbit coupling in the valence edge. It is the named face's, and the interface energy is the mean of that face's and the opposite one's. The interface energy is against the bulk semiconductor and the strained contact, whose strain energy is the learned potential's, at the chemical potentials given, which are in the middle of any range that is left free, and against the pure element for any added atoms. That with no reservoir has each cell at the potentials that favour it least, of those that the two crystals allow with the difference between the two mixed elements held as given. A relaxation has settled once its forces are under 0.12 eV/Å and the next step promises under 0.03 eV, or once they are under 0.35 eV/Å and two steps have gained under 0.03 eV.", "check_against_measurements": {"summary": "This method failed its comparison with measurements on such contacts. Against published electron barriers of 13 contacts on GaN and AlN, it was 1.16 eV off (root mean square), though studies of n-type and p-type layers differ by more than that among themselves. Within one study, the difference between two contacts was 1.00 eV off, which is worse than the 0.42 eV of predicting none. AlGaN₂, BN, most compounds and interface energies are unchecked. That comparison came before the search was made to favour stoichiometric faces, and a rerun of most of its cases was still worse than predicting none. The calculated gaps of GaN and AlN are 3.15 and 5.61 eV, against a measured 3.43 (Liu et al., MRS Proceedings) and 6.02 (Physical Review B 82, 075208, 2010). So these values are this method's, and aren't known to be a real contact's.", "properties": {}}, "notes": ["with one cell, the barrier is that of the arrangement found, and another search could give a different one", "this face is nonpolar, but the ordered crystal's two sides differ, so the barrier is one side's, and is rough, as the potential's slope in the semiconductor's middle is followed in a straight line to the face", "every interface is clean and at 0 K; the search lets the outer 3 to 4 Å of each crystal mix, which for a reactive metal can take up most or all of the contact, as that may be only 11 Å thick", "the search is short and can miss the lowest arrangement, and the barriers have no image lowering or band bending", "the k-mesh is shifted to leave out the zone's centre, so states at a band's very edge aren't sampled; a negative barrier means that the Fermi level lies in the band, and its size is rough", "VASP supplied the band edges' small steps from the k-mesh to the true extrema, and the spin–orbit shift", "the two mixed elements' chemical potentials differ as the energies of formation of AlN and GaN do, or as nearly as the contact allows", "in choosing the cells, any more or less N than a stoichiometric face has was priced at whichever end of the semiconductor's range of chemical potentials favours it least", "AlGaN₂ is an ordered crystal, which stands for the alloy with equal parts"], "electron_barrier_eV": 0.74, "hole_barrier_eV": 3.45, "hse06_band_gap_eV": 4.18, "interface_energy_J_per_m2": 1.51, "interface_energy_with_no_reservoir_J_per_m2": 2.33, "values_are": "means over the cells", "cells_without_a_result": 0, "barrier_standard_error_eV": 0.27, "barrier_standard_error_is": "from the 0.27 eV by which such a contact's cells usually scatter", "chemical_potentials_against_the_elements_eV": {"Al": -2.6, "Ga": -0.65, "N": -0.65, "Ti": -1.32, "P": -1.32}, "cells": [{"contact_face": "(0001)", "contact_strains_percent": [3.9, -2.8], "area_angstrom2": 32.1, "formula": "Al16Ga17N34P18Ti20", "electron_barrier_eV": 0.74, "hole_barrier_eV": 3.45, "interface_energy_J_per_m2": 1.51, "rough_electron_barrier_at_the_opposite_face_eV": 1.83, "k_mesh": [6, 6, 1], "largest_force_eV_per_angstrom": 0.095, "relaxation_settled": true, "thickest_mixed_layer_angstrom": 0.0, "contact_atoms": 38, "contact_atoms_over_3.6_angstrom_from_the_semiconductors": 28, "structure_from_the_learned_potential": {"lattice_angstrom": [[3.145, 5.098, 0.0], [-3.145, 5.098, 0.0], [-1.866, 1.581, 42.035]], "species": ["Ti", "Ti", "Ti", "P", "P", "P", "Ti", "Ti", "Ga", "Ga", "N", "N", "N", "Al", "N", "Al", "Ga", "N", "N", "Ga", "Al", "N", "Al", "N", "Ga", "N", "Ga", "N", "Al", "N", "Al", "N", "Ga", "N", "Ga", "N", "Al", "N", "Al", "N", "Ga", "N", "Ga", "N", "Al", "N", "Al", "N", "Ga", "N", "Ga", "N", "Al", "N", "Al", "N", "Ga", "N", "Ga", "N", "Al", "Al", "N", "N", "N", "N", "Ga", "Ga", "Al", "Al", "N", "N", "N", "N", "Ga", "Ti", "Ti", "Ti", "P", "P", "P", "Ti", "Ti", "Ti", "P", "P", "P", "Ti", "Ti", "Ti", "P", "P", "P", "Ti", "Ti", "Ti", "P", "P", "P", "Ti", "Ti", "Ti", "P", "P", "P"], "cartesian_positions_angstrom": [[-0.121, 2.901, -14.637], [-0.088, 9.679, -14.611], [-0.074, 6.298, -14.609], [-2.174, 6.36, -13.174], [0.982, 4.512, -13.141], [0.976, 8.009, -12.957], [-0.034, 5.996, -11.499], [-0.015, 10.043, -11.483], [1.372, 2.77, -10.554], [-1.105, 2.688, -10.503], [-1.576, 5.424, -10.428], [1.582, 5.749, -10.414], [-1.568, 3.18, -8.645], [1.566, 5.137, -8.589], [1.559, 3.246, -8.628], [-1.569, 5.06, -8.572], [-0.012, 7.644, -7.757], [0.008, 0.583, -7.707], [-0.011, 5.685, -7.709], [0.01, 2.544, -7.702], [0.0, 5.112, -5.886], [-0.001, 3.218, -5.899], [0.0, -0.0, -5.885], [0.0, 8.302, -5.922], [-1.573, 2.55, -4.994], [1.573, 5.681, -4.994], [1.573, 2.55, -4.994], [-1.573, 5.681, -4.994], [1.573, 5.109, -3.178], [1.573, 3.217, -3.178], [-1.573, 5.109, -3.178], [-1.573, 3.217, -3.178], [0.0, 2.55, -2.27], [0.0, 0.584, -2.27], [0.0, 7.647, -2.27], [0.0, 5.681, -2.27], [0.0, 0.012, -0.454], [0.0, 8.314, -0.454], [0.0, 5.109, -0.454], [0.0, 3.217, -0.454], [1.573, 2.55, 0.454], [-1.573, 5.681, 0.454], [-1.573, 2.55, 0.454], [1.573, 5.681, 0.454], [-1.573, 5.109, 2.27], [-1.573, 3.217, 2.27], [1.573, 5.109, 2.27], [1.573, 3.217, 2.27], [0.0, 7.647, 3.178], [0.0, 5.681, 3.178], [0.0, 2.55, 3.178], [0.0, 0.584, 3.178], [0.0, 5.109, 4.994], [0.0, 3.217, 4.994], [0.0, 0.012, 4.994], [0.0, 8.314, 4.994], [-1.573, 2.549, 5.878], [1.573, 5.681, 5.912], [1.572, 2.555, 5.89], [-1.572, 5.69, 5.908], [-1.567, 5.111, 7.695], [1.577, 5.1, 7.702], [-1.579, 3.221, 7.712], [1.568, 3.208, 7.754], [0.004, 0.59, 8.612], [0.008, 5.674, 8.628], [0.011, 7.635, 8.604], [-0.026, 2.548, 8.609], [-3.099, 5.15, 10.395], [0.004, 5.112, 10.419], [0.064, 8.327, 10.47], [-0.129, 3.202, 10.485], [-1.542, 5.73, 11.293], [1.596, 5.685, 11.34], [1.502, 2.659, 11.372], [1.493, 7.647, 11.598], [2.052, 4.569, 13.16], [-1.105, 6.102, 13.227], [0.259, 7.887, 14.135], [0.047, 4.366, 14.342], [0.029, 1.17, 14.384], [-1.98, 4.466, 15.741], [1.149, 6.181, 15.739], [1.234, 2.781, 15.754], [-0.886, 2.775, 17.282], [-0.888, 6.173, 17.287], [2.258, 4.479, 17.283], [1.179, 2.777, 18.856], [1.182, 6.178, 18.856], [-1.962, 4.474, 18.856], [0.098, 4.476, 20.202], [0.097, 7.874, 20.202], [0.097, 1.077, 20.202], [-0.988, 2.777, 21.548], [-0.988, 6.176, 21.548], [2.158, 4.476, 21.547], [1.087, 2.777, 23.116], [1.086, 6.171, 23.116], [-2.063, 4.475, 23.114], [-0.988, 2.781, 24.673], [-0.987, 6.171, 24.676], [2.162, 4.478, 24.689], [0.098, 4.471, 26.042], [0.101, 7.861, 26.036], [0.098, 1.094, 26.036]]}, "structure_relaxed_in_r2scan": {"lattice_angstrom": [[3.145, 5.098, 0.0], [-3.145, 5.098, 0.0], [-1.902, 1.564, 41.979]], "species": ["Ti", "Ti", "Ti", "P", "P", "P", "Ti", "Ti", "Ga", "Ga", "N", "N", "N", "Al", "N", "Al", "Ga", "N", "N", "Ga", "Al", "N", "Al", "N", "Ga", "N", "Ga", "N", "Al", "N", "Al", "N", "Ga", "N", "Ga", "N", "Al", "N", "Al", "N", "Ga", "N", "Ga", "N", "Al", "N", "Al", "N", "Ga", "N", "Ga", "N", "Al", "N", "Al", "N", "Ga", "N", "Ga", "N", "Al", "Al", "N", "N", "N", "N", "Ga", "Ga", "Al", "Al", "N", "N", "N", "N", "Ga", "Ti", "Ti", "Ti", "P", "P", "P", "Ti", "Ti", "Ti", "P", "P", "P", "Ti", "Ti", "Ti", "P", "P", "P", "Ti", "Ti", "Ti", "P", "P", "P", "Ti", "Ti", "Ti", "P", "P", "P"], "cartesian_positions_angstrom": [[-0.096, 2.922, -14.601], [-0.07, 9.705, -14.554], [-0.059, 6.314, -14.557], [-2.142, 6.385, -13.15], [1.015, 4.53, -13.107], [1.005, 8.026, -12.883], [-0.038, 5.986, -11.48], [-0.027, 10.104, -11.468], [1.362, 2.775, -10.573], [-1.096, 2.683, -10.511], [-1.599, 5.447, -10.416], [1.562, 5.787, -10.389], [-1.563, 3.185, -8.641], [1.56, 5.134, -8.592], [1.565, 3.243, -8.629], [-1.576, 5.063, -8.58], [-0.007, 7.644, -7.764], [0.003, 0.585, -7.702], [-0.016, 5.686, -7.704], [0.012, 2.546, -7.71], [-0.001, 5.111, -5.894], [-0.0, 3.216, -5.894], [-0.0, -0.0, -5.895], [0.001, 8.302, -5.917], [-1.573, 2.55, -4.994], [1.573, 5.681, -4.994], [1.573, 2.55, -4.994], [-1.573, 5.681, -4.994], [1.573, 5.109, -3.178], [1.573, 3.217, -3.178], [-1.573, 5.109, -3.178], [-1.573, 3.217, -3.178], [0.0, 2.55, -2.27], [0.0, 0.584, -2.27], [0.0, 7.647, -2.27], [0.0, 5.681, -2.27], [0.0, 0.012, -0.454], [0.0, 8.314, -0.454], [0.0, 5.109, -0.454], [0.0, 3.217, -0.454], [1.573, 2.55, 0.454], [-1.573, 5.681, 0.454], [-1.573, 2.55, 0.454], [1.573, 5.681, 0.454], [-1.573, 5.109, 2.27], [-1.573, 3.217, 2.27], [1.573, 5.109, 2.27], [1.573, 3.217, 2.27], [0.0, 7.647, 3.178], [0.0, 5.681, 3.178], [0.0, 2.55, 3.178], [0.0, 0.584, 3.178], [0.0, 5.109, 4.994], [0.0, 3.217, 4.994], [0.0, 0.012, 4.994], [0.0, 8.314, 4.994], [-1.574, 2.548, 5.892], [1.574, 5.682, 5.903], [1.573, 2.554, 5.904], [-1.571, 5.69, 5.9], [-1.563, 5.114, 7.703], [1.579, 5.105, 7.709], [-1.578, 3.22, 7.71], [1.573, 3.21, 7.747], [0.008, 0.591, 8.6], [0.013, 5.683, 8.613], [0.014, 7.642, 8.635], [-0.022, 2.545, 8.619], [-3.087, 5.162, 10.409], [0.008, 5.125, 10.43], [0.056, 8.34, 10.475], [-0.11, 3.214, 10.452], [-1.535, 5.757, 11.262], [1.605, 5.736, 11.3], [1.506, 2.675, 11.397], [1.532, 7.647, 11.562], [2.0, 4.612, 13.172], [-1.141, 6.064, 13.234], [0.212, 7.893, 14.091], [0.027, 4.356, 14.369], [0.013, 1.199, 14.39], [-2.0, 4.474, 15.738], [1.137, 6.179, 15.734], [1.203, 2.78, 15.777], [-0.901, 2.781, 17.268], [-0.902, 6.174, 17.285], [2.244, 4.483, 17.281], [1.163, 2.779, 18.847], [1.169, 6.176, 18.839], [-1.971, 4.484, 18.844], [0.088, 4.48, 20.201], [0.089, 7.878, 20.2], [0.087, 1.079, 20.202], [-0.988, 2.782, 21.566], [-0.99, 6.177, 21.565], [2.15, 4.48, 21.563], [1.08, 2.78, 23.117], [1.078, 6.178, 23.116], [-2.073, 4.479, 23.111], [-0.994, 2.786, 24.666], [-0.992, 6.169, 24.669], [2.154, 4.482, 24.685], [0.094, 4.475, 26.033], [0.089, 7.862, 26.024], [0.088, 1.101, 26.025]]}}], "notes_on_the_results": {"notes": ["the search could add or remove atoms at the chemical potentials given, as if from a reservoir, and the interface energy includes what that gained; had the two crystals been their only source, with pure elements left over or the alloy's proportions shifted, the same cells would give 2.33 J/m², or less if those elements reacted in turn"]}, "run_times": ["structure search with the learned potential PET-MAD (105 atoms): 386 s on 16 vCPUs (AMD EPYC).", "r²SCAN relaxation in our DFT code (105 atoms): 142 s on 16 vCPUs (Intel Xeon).", "r²SCAN single point in our DFT code (105 atoms): 441 s on 16 vCPUs (Intel Xeon)."]}